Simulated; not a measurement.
{"formula": "ZrNi5", "space_group": "Cmmm", "property": "magnetic ordering temperature, exchange couplings and magnons", "method": {"name": "r²SCAN linear response, with a classical Monte Carlo", "program": "The DFT code and UppASD 6.0.2"}, "notes": ["The spins are turned slightly, with all the electrons free to relax, and the energy is mapped on E = −Σ J e·e over pairs of unit vectors, so a positive J favours parallel spins.", "The Curie–Weiss temperature is much rougher than an ordering temperature, and can have the wrong sign where couplings compete.", "A coupling's neighbours are the number of such pairs that an atom of its first site has, on average.", "An element's sites are numbered as they come in the structure."], "caution": "Some of these results are doubtful; see the notes after them.", "structure": {"cell": {"a": 3.651, "b": 10.805, "c": 3.672}, "sites": [["Zr", "2a", 0, 0, 0], ["Ni", "2c", 0.5, 0, 0.5], ["Ni", "4i", 0, 0.3277, 0], ["Ni", "4j", 0, 0.1759, 0.5]], "relaxed_in": "r²SCAN", "starting_structure": "a calculated one from the Alexandria database"}, "values": {"curie_temperature_K": 101, "mean_field_temperature_K": 138, "curie_weiss_temperature_K": 138, "model_keeps_the_order": true, "magnon_bandwidth_meV": 239, "mean_spins_with_what_they_induce_μB": {"Ni2": 0.61}, "chief_couplings": [{"pair": "Ni2–Ni2", "distance_Å": 2.48, "neighbours": 2, "J_meV": 9.6}, {"pair": "Ni2–Ni2", "distance_Å": 3.65, "neighbours": 2, "J_meV": -1.2}, {"pair": "Ni2–Ni2", "distance_Å": 3.67, "neighbours": 2, "J_meV": -0.9}, {"pair": "Ni2–Ni2", "distance_Å": 3.72, "neighbours": 1, "J_meV": -3.8}, {"pair": "Ni2–Ni2", "distance_Å": 4.43, "neighbours": 4, "J_meV": 2.9}, {"pair": "Ni2–Ni2", "distance_Å": 5.22, "neighbours": 2, "J_meV": 1.6}, {"pair": "Ni2–Ni2", "distance_Å": 5.22, "neighbours": 2, "J_meV": -0.3}]}, "ground_state": {"method": "r²SCAN", "program": "dft", "energy_above_hull_meV_per_atom": 93, "magnetic_order": "ferromagnetic", "kind_of_order_is_decided_in_this_method": false}, "notes_on_the_results": {"notes": ["In this calculation it is a metal. The moments on Zr (0.12 μB) and Ni3 (0.27 μB) count as induced, and not as spins. Induced moments are by Hirshfeld's partitioning.", "All of one atom's couplings add up to: Ni2 +35.7 meV. The model fades them out between 12 and 24 Å, and each sum is of the faded ones, though the chief couplings are given whole. Couplings that aren't listed change these sums markedly.", "In the model this order is stable against every small turn, so no spiral, canting or other order lies lower.", "Moments this small change their size as they turn, which the model leaves out, so the temperatures may be wrong by a factor of two or more.", "The magnons are from linear spin-wave theory without anisotropy, and the stiffness D of ħω = Dq² is 473 meV Å², the geometric mean of three principal values that run from 340 to 750. That is an exchange stiffness A of 3.2 pJ/m. But the long waves depend too much on distant couplings for that to be given as a value. The higher magnons would be broadened by the electrons' spin flips. The model holds these small moments at a fixed size, so its magnons may be far off.", "The response is on a k-mesh of 1,500 points, with a smearing of 0.1 eV.", "A metal's distant couplings converge slowly. In our test on 142 metals of up to 16 atoms, by the force theorem, a k-mesh 1.5 times as fine, with the couplings faded out by 36 Å, changed the mean-field temperature by a median 1%. It changed those stiffnesses and magnon speeds that we would give as values by a median 3%, and one in ten by over 14%, and it reversed the order's stability against small turns in 9 of the metals.", "The remaining notes are on the crystal's structure and ground state.", "Another structure of this formula, one from the Materials Project in space group F-43m, lies 93 meV per atom below the crystal.", "The magnetic order is undecided, since the lowest states are too close to rank with confidence. DFT often gives a metal weak moments that the real one lacks, so this one's may not be real."]}, "run_times": {"this_property": ["r²SCAN single point (6 atoms, 192 k-points, spin-polarised, light settings): 9 s on 4 vCPUs (Intel Xeon).", "r²SCAN single point with exchange couplings (6 atoms, 1,500 k-points, spin-polarised): 11 min on 8 vCPUs (Intel Xeon).", "UppASD, classical Heisenberg Monte Carlo temperature scan with the model's ground state and spin waves (2 spins and 1,618 couplings per cell, supercells of some thousands of spins): 4.4 min on 4 vCPUs (AMD EPYC).", "Together these used 1.8 vCPU-hours."]}}